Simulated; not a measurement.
{"formula": "ZnSeO4·H2O", "space_group": "C2/c", "property": "large polarons", "method": {"name": "r²SCAN, by Fröhlich's model and Feynman's solution of it, from the band masses, the Born charges and the vibrations at Γ", "program": "dft", "known_error": "In our tests on six simple semiconductors and halides, the electrons' coupling lay within 20% of the value that follows from measurements in five (listed by Devreese, arXiv:cond-mat/0004497) and was half of it in CuCl (whose measured phonon we took from memory), and holes, edges of d or f bands and compounds of Pb, Bi or Po weren't tested."}, "notes": ["Spin–orbit coupling is left out. Where an edge is made of the levels of Se, other than s levels, it can change that carrier's mass severalfold, and the other values change with the mass.", "Masses are in electron masses, at the polar phonons' energy from each band edge, and α is the Fröhlich coupling. The model leaves out short-range forces, which can trap a carrier whatever its α.", "The remaining notes are on the crystal's structure and ground state.", "The gap in r²SCAN is typically 20 to 30% too narrow, by our tests."], "caution": "Some of these results are doubtful; see the notes after them.", "structure": {"cell": {"a": 6.997, "b": 8.063, "c": 7.62, "beta": 116.27}, "sites": [["Zn", "4c", 0.25, 0.25, 0], ["H", "8f", 0.081, 0.0485, 0.7025], ["Se", "4e", 0, 0.4149, 0.25], ["O", "4e", 0, 0.8788, 0.25], ["O", "8f", 0.0124, 0.3002, 0.078], ["O", "8f", 0.2158, 0.467, 0.8456]], "relaxed_in": "r²SCAN", "starting_structure": "a calculated one from the Materials Project"}, "values": {"electron_frohlich_coupling": 2.43, "electron_polaron_binding_meV": 136, "electron_polaron_mass_m_e": 0.77, "hole_frohlich_coupling": 6.8, "hole_polaron_binding_meV": null, "hole_polaron_mass_m_e": null, "mean_longitudinal_polar_phonon_meV": 54}, "ground_state": {"method": "r²SCAN", "program": "dft", "energy_above_hull_meV_per_atom": 0, "magnetic_order": "none"}, "notes_on_the_results": {"notes": ["ε∞ is 2.94 and ε₀ is 7.57, and 1/ε∞ − 1/ε₀, as a mean over directions, is 0.207. The longitudinal polar modes that screen most lie between 20 and 119 meV. One mean stands for them only roughly.", "Electrons, at Γ: the conductivity mass is 0.48, and α uses ⟨√m⟩² = 0.48. Summed over the polar modes, α is 2.43, and with a mean phonon of 54 meV the length √(ħ/2mω) is 12.2 Å. The polaron is bound by 136 meV, and its mass is 0.77.", "Holes, at Γ: the conductivity mass is 2.9, and α uses ⟨√m⟩² = 3.6. Summed over the polar modes, α is 6.80, and with a mean phonon of 55 meV the length √(ħ/2mω) is 4.4 Å. The polaron is bound by 432 meV, and its mass is 280. With the band's anisotropy, the coupling is taken to add to the polaron's mass as α = 9.78 would in a round band. By direction and band, the masses run from about 1.3 to 32 or more, so one mass stands for them only roughly. The polaron's binding and mass count as no value, since so strongly coupled a carrier may well trap itself and hop, which a large polaron's model doesn't describe."]}, "run_times": {"this_property": ["r²SCAN DFPT Γ-point phonons, permittivity and Born charges with their ground state (18 atoms, 48 k-points, further k-points of its own for the field's response): 28 s on 16 vCPUs (AMD EPYC).", "r²SCAN single point with band energies (18 atoms, 48 k-points, bands at 105 k-points): 10 s on 16 vCPUs (AMD EPYC).", "Together these used 10 vCPU-minutes."]}}